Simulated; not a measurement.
{"formula": "Sr4Te3S", "space_group": "P2/c", "property": "Bader charges", "method": {"name": "r²SCAN+rVV10, with Bader's analysis of the density", "program": "our DFT code", "known_error": "In our tests on over 100 crystals, our DFT code's and VASP's mean charges of an element differed by 0.01 e in the median, and by about 0.3 e at most, in perchlorates, where our DFT code's match a calculation with all the electrons."}, "notes": ["A Bader charge is not an oxidation state: in a salt it's usually smaller, and in an alloy it also counts how the atoms share the space.", "Our own script averages the atoms' charges, and gives any maximum of the density on a bond between two like atoms of a non-metal or metalloid to those atoms.", "The values leave out spin–orbit coupling.", "The remaining notes are on the crystal's structure and ground state.", "The gap in r²SCAN+rVV10 is typically 20 to 30% too narrow, by our tests.", "With spin–orbit coupling a gap in r²SCAN+rVV10 is usually too narrow, so it needn't be nearer the real one than the gap without."], "structure": {"cell": {"a": 7.985, "b": 9.22, "c": 7.958, "beta": 109.52}, "sites": [["Sr", "4g", 0.2563, 0.1359, 0.0113], ["Sr", "4g", 0.2687, 0.3846, 0.4962], ["Te", "2e", 0, 0.1262, 0.25], ["Te", "2e", 0, 0.6234, 0.25], ["Te", "2f", 0.5, 0.8734, 0.25], ["S", "2f", 0.5, 0.3792, 0.25]], "relaxed_in": "r²SCAN+rVV10", "starting_structure": "a calculated one from the Alexandria database"}, "values": {"mean_charges_e": {"Sr": 1.49, "Te": -1.47, "S": -1.56}, "mean_basin_volumes_Å3": {"Sr": 20.3, "Te": 51.6, "S": 40.2}}, "ground_state": {"method": "r²SCAN+rVV10", "program": "our DFT code", "energy_above_hull_meV_per_atom": 38, "magnetic_order": "none"}, "run_times": {"this_property": ["Our DFT code, r²SCAN+rVV10 single point with Bader charges (16 atoms, 72 k-points): 21 s on 16 vCPUs (AMD EPYC)."]}}